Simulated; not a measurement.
{"formula": "Ca2CrReO6", "space_group": "P2_1/c", "property": "magnetic moments under pressure", "method": {"name": "r²SCAN+U (U = 1 eV on Cr), from cells of slightly less and more volume with the shape and atoms relaxed, at 0 K", "program": "dft", "known_error": "In our tests of r²SCAN on three strongly magnetic metals, the net moment's fall with pressure was within 12% of the measured one in two of them, but three times too small in YFe₂, and in 29 crystals whose d ln m/d ln V was 1 or more, another meta-GGA found no magnetic order in half, and typically differed by a factor of two in the rest."}, "notes": ["The remaining notes are on the crystal's structure and ground state.", "The ground state's two gaps alone don't show whether spin–orbit coupling has inverted the bands.", "The magnetic orders were compared without spin–orbit coupling, which is strong on Re, and can change which is lowest.", "r²SCAN+U can choose the wrong magnetic order, or give one to a crystal that really has none."], "caution": "Some of these results are doubtful; see the notes after them.", "values": {"log_moment_slope_with_log_volume": 0.39, "hydrostatic_bulk_modulus_GPa": 188}, "structure": {"cell": {"a": 5.36, "b": 5.507, "c": 9.306, "beta": 125.23}, "sites": [["Ca", "4e", 0.2388, 0.0477, 0.7502], ["Cr", "2a", 0, 0, 0], ["Re", "2d", 0.5, 0, 0.5], ["O", "4e", 0.1667, 0.204, 0.4592], ["O", "4e", 0.249, 0.7055, 0.4553], ["O", "4e", 0.3328, 0.0218, 0.2527]], "relaxed_in": "r²SCAN+U (U = 1 eV on Cr)", "starting_structure": "a calculated one from the Materials Cloud three-dimensional crystals database, as copied in the data set Massive Atomic Diversity"}, "ground_state": {"method": "r²SCAN+U", "program": "dft", "energy_above_hull_meV_per_atom": 1, "magnetic_order": "ferrimagnetic"}, "notes_on_the_results": {"notes": ["With 2% less and more volume (steps of 0.02 in ln V), and the shape and atoms relaxed, in the same magnetic order, the pressure changes by +3.93 and −3.60 GPa, which is a bulk modulus of 188 GPa. Each 1% of volume changes a by 0.35%, b by 0.33% and c by 0.34%, and the angles too.", "The integral of the spin density's size, which is 0.46 μB per atom, changes by −0.79% when squeezed and by +0.76% when stretched, so d ln m/d ln V is 0.39. The net moment doesn't change.", "Spin–orbit coupling may invert the bands, and these values, which leave it out, could then be far off.", "The remaining notes are on the crystal's structure and ground state.", "The crystal comes out as a metal with its U, which suits insulators: a U favours moments, and an order of charges or orbitals that would open a gap can be missed."]}, "run_times": {"this_property": ["r²SCAN+U relaxation in a fixed cell, 9 runs (20 atoms, 392 k-points, spin-polarised): from 53 s (2 steps) to 1.7 min (6 steps) on 16 vCPUs (AMD EPYC), summing to 11 min."]}}